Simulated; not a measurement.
{"fragment": "CH3CH(CH3)NCCHNC(CH3)CH3", "formula": "C8H14N2", "face": "CoSi(100)", "about": "Part of a network of reactions for the thermal atomic layer deposition of CoSi on itself. The slab was cut from the crystal at rev-vdW-DF2's lattice (a = 4.419 Å), and is 7.5 Å thick, with its lowest 50% of atoms held and Co and Si outermost. In rev-vdW-DF2 it had the lowest surface energy, by only 1 to 3%, of 29 endings of 6 low-index faces that aren't polar, each in its smallest cell, at chemical potentials midway between those of the film's equilibria with its two neighbouring solids. In rev-vdW-DF2's tests of this slab with Cl, CO and an adatom, a finer k-mesh than the energies' moved an energy of adsorption by up to 0.008 eV (0.5%), a wider cell (where the site was the same) by 0.005 eV (0.3%), and more held layers by 0.01 eV (0.7%), where the percentages are of those energies' mean size. The clean slab has no moment in rev-vdW-DF2, but r²SCAN+rVV10 has a magnetic state that is 20 meV an atom lower, which isn't used.", "method": "Plane-wave PAW DFT. rev-vdW-DF2 made the structures and vibrations, from starts that learned potentials proposed, and r²SCAN+rVV10, optB88-vdW and RPBE are single points on those structures. optB88-vdW is close kin to rev-vdW-DF2, so their agreement shows little, and RPBE has no dispersion, so it binds large fragments too weakly. A star marks what is adsorbed. Each fragment is alone in its cell on a clean face, where a film that grows is crowded and rough. Energies are electronic, with no zero-point energy unless they say so. The slab is Co64Si64, with its lowest 64 atoms held, in a cell of 1.56 nm² by 25 Å, with a dipole correction. Its k-mesh is 2×2 shifted for structures and 2×2 shifted for energies, which are extrapolated from a Gaussian smearing of 0.2 eV. Each energy had a search for lower electronic states. rev-vdW-DF2's also tested for a magnet, and the other methods have spin only where it found one. Free molecules and solids were relaxed in rev-vdW-DF2 too, in cells and meshes of their own, and each method has one cutoff for them and the slab. Atoms count as bonded within 1.22 times the sum of their covalent radii plus 0.1 Å, and hollows of different stacking aren't told apart. Wavenumbers are with the slab held still, so by the reduced mass the stretch of a bond to one of its atoms is too low, by up to about half where that atom is much the lighter.", "search": "The learned potential PET-MAD relaxed 112 starts, which were made by docking it at random sites. It then tried 96 changes to the lowest. Another learned potential relaxed 144 more starts. DFT relaxed 2 of the proposed structures.", "known_errors": ["Against 9 binding energies of H, O and small molecules on Ru, Rh and Ir, derived from measurements, the mean absolute error was 0.33 eV (29% of the mean size) in rev-vdW-DF2, 0.49 (43%) in r²SCAN+rVV10, 0.33 (29%) in optB88-vdW and 0.29 (25%) in RPBE. In rev-vdW-DF2, all of them were too strong. RPBE's error is mostly that of NH₃ and two alkanes, which it binds too weakly or not at all. In rev-vdW-DF2, 7 differences between them of over 0.2 eV (0.61 on average) were 25% off, and 100% had the right sign. So rev-vdW-DF2 missed our pass mark (0.2 eV and 25%, with differences under 50% off and 85% right in sign). Trends between faces are barely tested. No measured case had a halogen, a precursor or a large ligand, or was on Mo or a compound.", "A random 75 early fragments were searched again, about three times as hard and from another seed. In rev-vdW-DF2 that found a state over 0.1 eV lower (3% of a mean formation energy) in 6 of them, by at most 0.8 eV. The larger ones among them had had about 50 to 65 starts on PET-MAD, where later ones have 112."], "first_starts_that_became_something_else_on_PET-MAD": {"cyclo[C(CH3)2CH(CNCH(CH3)2)N]*": 1}, "adsorption_energy_eV": {"reaction": "CH3CH(CH3)NCCHNC(CH3)CH3(g) → CH3CH(CH3)NCCHNC(CH3)CH3*", "rev-vdW-DF2": -3.63, "r²SCAN+rVV10": -4.07, "optB88-vdW": -3.55, "RPBE": -1.18, "range": "2.89 eV, 93% of their mean size (0.52 eV without RPBE)", "signs": "agree"}, "formation_energy_eV": {"reaction": "8 CH4(g) + 2 NH3(g) → CH3CH(CH3)NCCHNC(CH3)CH3* + 12 H2(g)", "rev-vdW-DF2": 6.21, "r²SCAN+rVV10": 7.02, "optB88-vdW": 6.17, "RPBE": 9.85, "range": "3.68 eV, 50% of their mean size (0.85 eV without RPBE)", "signs": "agree"}, "desorption": {"about": "Whole, by detailed balance with an ideal gas, assuming that every collision sticks with no barrier, on 15 sites a nm². It may react sooner. The adsorbate's atoms vibrate harmonically on a rigid slab, with imaginary modes and those under 50 cm⁻¹ raised to that, which understates the entropy of what is loosely bound.", "°C": [200, 300, 400], "rev-vdW-DF2_zero_point_change_on_adsorbing_eV": 0.05, "free_energy_of_adsorption_at_10_Pa_eV": {"rev-vdW-DF2": [-1.9, -1.55, -1.19], "r²SCAN+rVV10": [-2.34, -1.98, -1.63], "optB88-vdW": [-1.82, -1.46, -1.11], "RPBE": [0.55, 0.91, 1.26]}, "log10_rate_constant_per_s": {"rev-vdW-DF2": [-16.4, -9.8, -5.2], "r²SCAN+rVV10": [-21.1, -13.6, -8.4], "optB88-vdW": [-15.5, -9.0, -4.5], "RPBE": [9.7, 11.8, 13.2], "range": [30.8, 25.4, 21.6], "range_without_RPBE": [5.6, 4.6, 3.9]}}, "in_rev-vdW-DF2": {"bonded": "C to 1 Co; N to 1 Co and 1 Si (×2); C to 2 Co", "bonds_to_the_slab_Å": {"C5–Co(s)": [2.05], "N10–Si(s)": [1.9], "N10–Co(s)": [2.11], "C13–Co(s)": [1.97, 2.08], "N14–Si(s)": [1.84], "N14–Co(s)": [2.02]}, "own_bonds_Å": {"C1–C5": 1.51, "C5–C6": 1.51, "C5–N10": 1.42, "N10–C11": 1.39, "C11–C13": 1.39, "C13–N14": 1.42, "N14–C15": 1.49, "C15–C17": 1.52, "C15–C21": 1.53}, "bader_charge_e": -1.57, "bader_charges_e": {"C1": 0.02, "C5": 0.25, "C6": 0.02, "N10": -1.37, "C11": 0.34, "C13": 0.03, "N14": -1.34, "C15": 0.33, "C17": 0.01, "C21": 0.02}, "work_function_eV": {"clean": 4.79, "with_it": 3.99}, "d_band_centre_of_the_bonded_atoms_when_clean_eV": -1.15, "largest_move_of_a_slab_atom_Å": 0.23, "wavenumbers_cm-1": "60 78 88 116 140 161 197 209 224 230 254 263 264 305 333 347 384 392 423 439 473 504 557 578 669 689 810 835 896 909 923 935 965 981 1045 1084 1111 1125 1139 1156 1198 1231 1259 1288 1324 1345 1349 1359 1368 1405 1412 1418 1427 1430 1433 1440 1442 1452 2880 2887 2922 2936 2939 2972 2976 3003 3006 3013 3015 3019 3024 3086", "poses_and_their_eV_above_it_on_the_structures_mesh": [["C to 1 Co; N to 1 Co and 1 Si (×2); C to 2 Co", 0.0], ["C to 1 Co; N to 1 Co and 1 Si (×2); C to 2 Co", 0.25]], "structure_Å": "C1 0.00 0.00 3.01; H2 -1.01 -0.23 2.65; H3 0.12 -0.42 4.03; H4 0.09 1.09 3.09; C5 1.08 -0.51 2.08; C6 2.47 -0.21 2.59; H7 3.24 -0.73 2.01; H8 2.55 -0.54 3.65; H9 2.67 0.87 2.56; N10 0.88 -1.82 1.55; C11 -0.16 -2.65 1.94; H12 -0.54 -2.51 2.96; C13 -0.61 -3.63 1.07; N14 -1.63 -4.56 1.40; C15 -2.07 -4.78 2.80; H16 -2.19 -3.78 3.26; C17 -3.42 -5.48 2.84; H18 -3.73 -5.62 3.89; H19 -4.20 -4.90 2.33; H20 -3.36 -6.48 2.37; C21 -1.00 -5.57 3.55; H22 -0.90 -6.58 3.12; H23 -1.27 -5.68 4.61; H24 -0.02 -5.08 3.48; Co(s) 0.74 -0.32 0.07; Si(s) 1.87 -2.47 0.06; Co(s) 0.17 -3.97 -0.70; Co(s) -2.38 -3.27 0.04; Si(s) -1.31 -5.73 0.01"}, "run_times": ["a search for a fragment's poses with the learned potential PET-MAD (152 atoms): 2,276 s on 16 vCPUs (Intel Xeon).", "relaxations with a learned potential, and not DFT (152 atoms): 38 s on one shared H100.", "rev-vdW-DF2 relaxation of a slab, 3 runs (128 to 152 atoms): 64 to 606 s each on 16 vCPUs (AMD EPYC, Intel Xeon).", "rev-vdW-DF2 single point on a slab, with a search for lower electronic states, 3 runs (128 to 152 atoms): 55 to 2,650 s each on 16 vCPUs (AMD EPYC).", "r²SCAN+rVV10 single point on a slab, with a search for lower electronic states, 2 runs (128 to 152 atoms): 196 to 247 s each on 16 vCPUs (AMD EPYC).", "optB88-vdW single point on a slab, with a search for lower electronic states, 2 runs (128 to 152 atoms): 63 to 85 s each on 16 vCPUs (AMD EPYC).", "RPBE single point on a slab, with a search for lower electronic states, 2 runs (128 to 152 atoms): 37 to 44 s each on 16 vCPUs (AMD EPYC).", "rev-vdW-DF2 force constants of an adsorbate by finite differences in the DFT code, 4 runs (152 atoms): 962 to 3,900 s each on 16 vCPUs (AMD EPYC, Intel Xeon)."]}